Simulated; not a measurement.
{"formula": "Mo2OF8", "space_group": "C2/m", "property": "magnetic ground state among collinear orders", "method": {"name": "r²SCAN+U+rVV10 (U = 2.7 eV on Mo)", "program": "dft", "known_error": "On oxides and halides with a U in our tests, it told rightly whether a magnet has a net moment or is an antiferromagnet in 158 of 184, missed measured ordered moments by 0.3 μB on average, and gave an order to 10 of 11 that really have none. Its competing phases and elements may have used one too. Put on one zero, their energies agreed within 0.13 meV per atom in nine of ten, but about one magnetic run in fifty ended in another state."}, "notes": ["The moments are spins alone, and a site's is that within a sphere whose radius is about 0.4 of its atom's shortest bond. That holds only a third to three quarters of a 4d or 5d ion's spin.", "A U can give moments to a compound with one d electron that really has none, as it does the metal SrVO₃, and VO₂, whose ions really pair."], "caution": "Some of these results are doubtful; see the notes after them.", "structure": {"cell": {"a": 5.839, "b": 8.698, "c": 6.43, "beta": 88.72}, "sites": [["Mo", "4i", 0.1187, 0, 0.2627], ["O", "2a", 0, 0, 0], ["F", "4i", 0.191, 0, 0.5762], ["F", "4i", 0.4207, 0, 0.1902], ["F", "8j", 0.0885, 0.2108, 0.2928]], "relaxed_in": "r²SCAN+U+rVV10 (U = 2.7 eV on Mo)", "starting_structure": "a calculated one from the Alexandria database"}, "values": {"magnetic_order": "ferromagnetic", "kind_of_order_is_decided_in_this_method": false, "net_moment_μB_per_formula_unit": 2.0, "magnetisation_T": 0.14, "site_moments_μB": {"Mo": 0.56, "O": -0.24}, "list_of_orders": [{"order": "spins opposed in none of the Mo–Mo pairs at 3.32 Å, none at 3.68 Å, half at 5.24 Å and half at 5.55 Å", "energy_meV_per_magnetic_atom": -0.1}, {"order": "parallel spins", "energy_meV_per_magnetic_atom": 0}, {"order": "spins opposed in none of the Mo–Mo pairs at 3.32 Å, none at 3.68 Å, all at 5.24 Å and all at 5.55 Å", "energy_meV_per_magnetic_atom": 0.1}, {"order": "spins opposed in half of the Mo–Mo pairs at 3.32 Å, none at 3.68 Å, half at 5.24 Å and none at 5.55 Å", "energy_meV_per_magnetic_atom": 1.2}, {"order": "spins opposed in all of the Mo–Mo pairs at 3.32 Å, all at 3.68 Å, all at 5.24 Å and none at 5.55 Å (0.4 μB on Mo)", "energy_meV_per_magnetic_atom": 144}]}, "ground_state": {"method": "r²SCAN+U+rVV10", "program": "dft", "energy_above_hull_meV_per_atom": 76}, "notes_on_the_results": {"notes": ["By their coarse meshes of k-points, the list's energies can be several meV off.", "In a separate calculation of its elastic constants at 0 K, a strain lowered the structure's energy, so it came out mechanically unstable. These values are for it undistorted.", "The magnetic order is undecided, since the lowest states are too close to rank with confidence. The values are for one of them. The pairs that O bridges at over 140° are Mo–O–Mo at 3.68 Å (180°).", "This is the lowest state found from 20 collinear starts. The list's distances and energies, per Mo, are from rougher runs with fewer k-points, on the structure relaxed from parallel spins. The differences below zero are too small for those runs to tell, and weren't followed up. In the rougher runs, an opposed order at +2.6 meV per Mo has a gap in r²SCAN+U+rVV10 that is 0.24 eV wider than parallel spins'. The list leaves out further states, from +1.3 up.", "The gap in r²SCAN+U+rVV10 may be too narrow, but a U on Mo or W can also open a gap in a crystal that is really a metal.", "A U works against bonds between atoms of Mo or W, and favours moments in their place: in our tests with r²SCAN, it removed the pairs of MoO₂'s measured structure, and took the real La₂Mo₂O₇ from 9 to 67 meV per atom above the hull. Here such atoms have moments and lie near enough to bond, so those moments, the structure and any gap may be false, and the crystal may seem more stable than it is."]}}